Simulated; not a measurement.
{"formula": "PuNBr", "space_group": "P4/nmm", "property": "Bader charges", "method": {"name": "r²SCAN+rVV10, with Bader's analysis of the density", "program": "our DFT code", "known_error": "In our tests on over 100 crystals, our DFT code's and VASP's mean charges of an element differed by 0.01 e in the median, and by about 0.3 e at most, in perchlorates, where our DFT code's match a calculation with all the electrons."}, "notes": ["A Bader charge is not an oxidation state: in a salt it's usually smaller, and in an alloy it also counts how the atoms share the space.", "Our own script averages the atoms' charges, and gives any maximum of the density on a bond between two like atoms of a non-metal or metalloid to those atoms.", "The values leave out spin–orbit coupling.", "The remaining notes are on the crystal's structure and ground state.", "A partly filled 5f shell has several states in r²SCAN, and a calculation can end in one that is up to 0.1 eV per atom above the lowest, with another gap and another ranking of the magnetic orders.", "r²SCAN puts the filled 5f levels of plutonium too high and the empty ones too low, so the real gap may be much wider than r²SCAN's, as it was by 1.5 to 2 eV in our tests of three dioxides.", "The ground state's two gaps alone don't show whether spin–orbit coupling has inverted the bands.", "r²SCAN+rVV10 can choose the wrong magnetic order, or give one to a crystal that really has none."], "caution": "The crystal's structure or ground state is in some doubt; see the notes after the results.", "structure": {"origin_choice": 2, "cell": {"a": 3.886, "c": 7.967}, "sites": [["Pu", "2c", 0.25, 0.25, 0.1424], ["N", "2a", 0.75, 0.25, 0], ["Br", "2c", 0.25, 0.25, 0.6537]], "relaxed_in": "r²SCAN+rVV10", "starting_structure": "a calculated one from the Alexandria database"}, "values": {"mean_charges_e": {"Pu": 2.08, "N": -1.41, "Br": -0.67}, "mean_basin_volumes_Å3": {"Pu": 17.9, "N": 11.5, "Br": 30.8}}, "ground_state": {"method": "r²SCAN+rVV10", "program": "our DFT code", "energy_above_hull_meV_per_atom": 0, "magnetic_order": "ferromagnetic"}, "notes_on_the_results": {"notes": ["The remaining notes are on the crystal's structure and ground state.", "The ground state's moments on plutonium are the spins alone, without the orbital moments that spin–orbit coupling brings. The real moments on plutonium, and their order, may be quite different, or they may vanish.", "A distortion to a lower symmetry strains the crystal by up to 0.5% and shifts atoms by up to 0.02 Å, which is averaged out in the structure that is given."]}, "run_times": {"this_property": ["Our DFT code, r²SCAN+rVV10 single point with Bader charges (24 atoms, 256 k-points, spin-polarised): 8.4 min on 32 vCPUs (Intel Xeon)."]}}